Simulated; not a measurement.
{"material": "amorphous Si₉₄La₆ oxide", "nominal_atomic_percent": {"La": 2.02, "O": 66.33, "Si": 31.65}, "how_its_cells_were_made": "The learned potential PET-MAD-S 1.6 cooled 6 melts of about 101 atoms (starting temperature 4400 to 4500 K) at 96 to 99 K/ps, with its pressure corrected to DFT's, to 45% of their starting temperature, and then to 300 K in a few ps. VASP, in r²SCAN+rVV10 without spin, then relaxed each glass's atoms and volume at 0 K. Springs kept the hot anions from pairing. So fast a quench leaves more disorder than a real glass has, and the composition may really crystallise or unmix.", "cell": "Number 2 of 6. One cell's values scatter about the glass's.", "atoms_in_the_cell": {"La": 2, "O": 67, "Si": 32}, "structure": {"method": "A learned potential's quench, last relaxed in r²SCAN+rVV10 by our DFT code.", "cubic_cell_side_angstrom": 11.635, "positions_angstrom": {"La": [[9.57, 11.23, 3.83], [10.95, 6.9, 4.62]], "O": [[10.73, 8.68, 7.65], [3.39, 7.82, 5.09], [1.77, 4.78, 7.77], [8.1, 8.98, 7.61], [9.46, 10.88, 6.53], [5.96, 4.64, 0.77], [2.81, 3.3, 3.11], [7.8, 1.21, 7.48], [1.15, 8.73, 9.37], [8.25, 5.62, 11.22], [8.9, 4.02, 3.96], [4.51, 2.36, 1.43], [7.04, 2.2, 0.69], [1.19, 7.62, 3.72], [4.61, 2.76, 9.72], [5.56, 9.49, 11.41], [6.55, 7.23, 0.58], [4.72, 1.69, 3.93], [2.9, 9.38, 11.38], [9.38, 3.36, 10.48], [8.66, 5.19, 8.64], [1.34, 7.56, 6.91], [8.89, 10.99, 9.03], [3.27, 8.33, 2.33], [10.56, 5.67, 2.82], [9.58, 8.8, 5.19], [4.65, 0.3, 10.77], [3.4, 2.9, 6.95], [3.03, 0.55, 5.91], [2.49, 1.88, 10.91], [1.32, 7.79, 0.41], [9.31, 1.53, 4.92], [11.58, 2.32, 11.56], [6.47, 3.33, 2.92], [1.52, 10.66, 4.49], [7.8, 8.71, 10.25], [0.73, 11.6, 6.95], [6.14, 3.43, 7.63], [3.91, 7.54, 7.65], [9.36, 1.16, 0.34], [0.12, 6.45, 9.0], [6.82, 3.95, 9.98], [8.93, 3.62, 6.56], [0.84, 1.74, 9.04], [3.27, 5.92, 3.33], [1.43, 10.14, 1.89], [2.64, 9.75, 6.73], [3.0, 6.99, 10.04], [0.82, 2.56, 6.54], [10.94, 4.09, 8.23], [7.96, 0.17, 2.34], [11.5, 0.29, 2.96], [10.33, 1.35, 7.8], [8.02, 5.57, 2.13], [3.4, 0.8, 8.55], [4.73, 4.19, 4.72], [2.59, 0.71, 2.64], [6.33, 10.53, 9.14], [9.69, 3.54, 1.46], [6.93, 2.63, 5.33], [7.19, 11.47, 11.41], [10.17, 5.96, 6.53], [5.59, 7.46, 9.72], [5.35, 1.11, 6.77], [4.65, 5.24, 8.84], [2.13, 4.54, 5.27], [1.09, 4.14, 10.17]], "Si": [[3.23, 4.52, 4.09], [2.85, 8.14, 6.58], [9.13, 0.31, 7.73], [5.88, 10.9, 10.69], [0.28, 1.41, 7.57], [5.67, 2.97, 4.24], [10.01, 2.62, 0.16], [1.94, 11.01, 6.01], [9.35, 4.7, 2.53], [8.73, 2.97, 5.11], [0.38, 7.86, 8.22], [7.87, 0.8, 0.87], [7.79, 9.77, 9.01], [4.28, 6.81, 9.05], [0.56, 4.9, 8.84], [2.76, 7.45, 3.62], [2.06, 8.19, 10.61], [6.6, 2.08, 6.93], [3.77, 1.42, 10.02], [6.39, 8.19, 10.93], [3.6, 1.94, 2.73], [2.01, 3.67, 6.63], [1.33, 11.33, 2.98], [2.24, 8.93, 1.22], [5.95, 3.13, 1.38], [8.32, 4.51, 10.06], [1.07, 2.53, 10.43], [9.68, 4.77, 7.44], [7.17, 5.76, 0.79], [9.47, 9.22, 6.73], [3.78, 1.33, 7.08], [5.52, 3.9, 9.06]]}}, "density": {"method": "The volume that VASP's r²SCAN+rVV10 gave after the learned potential's quench.", "known_error": "It was 4% from the measured density (root mean square) in 45 oxide glasses and dense films.", "g_per_cm3": 2.37}, "thermal_conductivity": {"method": "Calculated by the harmonic theory of Allen and Feldman, in r²SCAN+rVV10 without spin, by our plane-wave PAW DFT code. That relaxed the cell's atoms again at its volume, to 0.003 eV/Å, and found its force constants by perturbation theory, at 500 eV and Γ. They were interpolated to 4×4×4 wavevectors, with the long-ranged forces of the Born charges. A mode's diffusivity sums its couplings to the others by the heat flux, and we gave that sum's delta function a Gaussian's standard deviation of 1.5 meV, which is four spacings of the lower half of the modes. The modes have Bose–Einstein statistics, and the structure is frozen at every temperature. Anharmonicity, the long free paths of sound waves, any electrons' heat and a film's interfaces are left out.", "known_error": "It usually reads low, and it failed its check on films. For about 55 bulk oxide glasses at room temperature, it gave a median 0.8 of the measured value, and 0.65 to 1.1 for eight in ten. About a quarter of those were measured as diffusivities, which we multiplied by our own heat capacities. For 19 oxide and nitride films the median was 0.8 too, but that range was 0.5 to 1.6, and it predicted the changes between one laboratory's films no better than assuming none. In–Zn and In–Ga–Zn oxides read 0.45 to 0.75, and no oxide of Hf or Zr could be checked. Other temperatures are nearly unchecked, and the cold values can be much lower still, as Si₃N₄'s was at 100 K.", "at_300_k_w_per_m_k": 0.788, "along_x_y_and_z_at_300_k_w_per_m_k": [0.781, 0.796, 0.789], "by_temperature_w_per_m_k": {"100 K": 0.39, "150 K": 0.542, "200 K": 0.65, "250 K": 0.728, "300 K": 0.788, "400 K": 0.872, "500 K": 0.925, "600 K": 0.961}}, "dielectric_response": {"method": "Perturbation theory in r²SCAN+rVV10 by our DFT code, on a shifted 2×2×2 mesh, with the ions' part from the harmonic modes at Γ. One soft mode can dominate that part in a cell.", "known_error": "These weren't themselves checked against measurements. In 356 oxide cells both constants were a median 2% above those of a method in VASP, whose static constant erred by about 25% against measured oxides. That one was 1.6 to 1.8 times too high for five of nine films with much La or Zr, and only 0.4 to 0.6 of the four highest measured constants, those of Nb₂O₅, SrTa₂O₆, LaLuO₃ and a bismuth borate.", "electronic_dielectric_constant": 2.19, "static_dielectric_constant": 4.26, "mean_born_charges_e": {"La": 3.61, "O": -1.63, "Si": 3.19}}, "run_times": ["r²SCAN+rVV10 relaxation, perturbation theory with a field and Allen–Feldman sums in our DFT code (101 atoms): 476 s on 16 vCPUs (AMD EPYC)."]}